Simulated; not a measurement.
{"formula": "SrO2", "space_group": "C2/c", "property": "point defect", "of": {"defect": "O vacancy"}, "method": {"name": "r²SCAN supercell at one k-point, searched from several starting structures in PBEsol, corrected for its size, and set against HSE06's band edges", "program": "VASP 6.6.1, with our DFT code for the band edges and the permittivity, and pydefect 0.10.1 for the correction", "known_error": "Seven anion vacancies' levels were 0.6 eV from measured ones on average; formation energies were 0.5 eV off for Schottky and Frenkel pairs, nearly all in halides, and a like calculation of neutral oxygen vacancies was 0.8 eV off."}, "notes": ["Charges from +2 to −2 were calculated, in a supercell of 54 atoms whose images lie 9.8 Å apart. There, at one mean-value k-point, away from Γ, VASP relaxed eight defect structures with PBEsol, and then, with r²SCAN, the best at each charge that the defect held. A relaxation stops, often at its first step in the second functional, once it is predicted to gain under 4 meV more in the first or 8 meV in the second, and that gain is counted. One that runs out of steps may have up to 50 meV left. The size correction (after Kumagai and Oba) uses a static permittivity of 8.0 to 10.1 by axis.", "The remaining notes are on the crystal's structure and ground state.", "The gap in r²SCAN is typically 20 to 30% too narrow, by our tests."], "caution": "Some of these results are doubtful; see the notes after them.", "structure": {"cell": {"a": 7.45, "b": 3.738, "c": 7.242, "beta": 119.56}, "sites": [["Sr", "4e", 0, 0.1773, 0.25], ["O", "8f", 0.171, 0.3242, 0.0245]], "relaxed_in": "r²SCAN", "starting_structure": "a calculated one from the Open Quantum Materials Database"}, "values": {"host_band_gap_eV": 5.18, "stable_charges": [0], "further_charges_may_be_stable": true, "transition_levels": [], "formation_energy_with_fermi_level_at_valence_band_top_eV": {"0": 0.43}, "formation_energy_with_fermi_level_in_mid_gap_eV": 0.43, "growth_for_these_energies": {"chemical_potentials_from_elements_at_0_K_eV": {"O": -0.34}, "in_equilibrium_with": ["solid SrO from the Materials Project"]}}, "ground_state": {"method": "r²SCAN", "program": "our DFT code", "energy_above_hull_meV_per_atom": 0, "magnetic_order": "none"}, "notes_on_the_results": {"notes": ["From another starting structure this defect rearranged the whole cell, so a lower form exists, its energies are upper limits, and its levels may be wrong.", "Aligned by the mean electrostatic potential, HSE06's valence-band top lies 0.87 eV below r²SCAN's, and its conduction-band bottom 0.72 eV above r²SCAN's, whose gap is 3.59 eV with the supercell's settings. Unless it is said below, a deep level stays put while those edges move, so its depth changes by that edge's shift.", "At a charge of 0, its nearest O (at first 1.49 Å away) moves about 0.5 Å inwards. At a charge of −2, its nearest O (at first 1.49 Å away) moves about 0.7 Å inwards, and two O have formed a bond of 1.53 Å.", "By these energies the crystal can't form from O₂ at 1000 K and 1 bar (−1.10 eV for O), so the growth that needs the least of that gas is taken, whether or not it is the best.", "The following capture's numbers are only for information, and aren't settled, since the energy of one of its two charges isn't. At a charge of −1 the defect can capture an electron from the conduction-band bottom, which frees 2.61 eV. The atoms then move, by 5.7 amu^½ Å in mass-weighted distance, and give 1.80 eV to phonons, so the emission peaks at 0.82 eV. Of that relaxation, 0.30 eV is the correction for the cell's size, mostly for the ions' polarisation beyond it. The motion and its forces are only those within the cell. By the forces that set off that motion, the phonons' mean energy is 48 meV, and so the Huang–Rhys factor is 37. That makes the band 0.69 eV wide at half its height in the cold, and 0.81 eV at 300 K. The two states' parabolas cross 0.09 eV up, which is the classical barrier to capture without light. Any error in HSE06's gap passes into these energies. This capture is at the level (−1/−2), 2.56 eV above the valence-band top and 2.61 eV below the conduction-band bottom. That isn't among the levels above, since the state at a charge of −1 misses being stable by 0.12 eV where it comes nearest. In that state, with one unpaired electron and 93% of the atoms' spin on two O, its nearest O (at first 1.49 Å away) moves about 0.55 Å inwards.", "At a charge of −2, but for the move of the conduction-band bottom to HSE06's, electrons are bound hardly more deeply than in the perfect crystal, if at all, and may lie on the host. So that charge isn't counted. Whether a charge more negative than 0 is stable isn't known, since that turns on an energy that this method can't give.", "These numbers aren't settled, and are only for information. With the Fermi level at the valence-band top, the formation energy came out at 3.23 eV at a charge of −1 and 5.80 eV at −2. Counted from the valence-band top, the runs put the level (0/−2) at 2.68 eV.", "HSE06 often makes so wide a gap too narrow, by a few tenths of an eV or, in the widest, by over 2 eV, so levels may lie further from one edge or both than is given, and one just inside the true gap may be missed. The edges' error also passes into the formation energies of charged states, and of those with a shallow or localised carrier.", "The remark that a lower form exists rests on a run at a charge of −5, beyond the charges that were calculated here. So a further charge may be stable, but that doesn't show a lower form at any of these."]}, "run_times": {"this_property": ["Our DFT code, r²SCAN single point (6 atoms, 108 k-points): 5 s on 4 vCPUs (AMD EPYC).", "Our DFT code, HSE06 single point with band energies (6 atoms, 60 k-points, bands at 3 k-points): 16 s on 16 vCPUs (AMD EPYC).", "Our DFT code, r²SCAN single point with band energies (6 atoms, 240 k-points, bands at 4 k-points): 7 s on 4 vCPUs (AMD EPYC).", "Our DFT code, r²SCAN DFPT Γ-point phonons, permittivity and Born charges with their ground state (6 atoms, 108 k-points, further k-points of its own for the field's response): 12 s on 16 vCPUs (AMD EPYC).", "pydefect, finite-size charge corrections, 11 runs: 2 to 3 s each on 4 vCPUs, summing to 24 s.", "Its runs, timed or not, include those on the perfect crystal, and any on an element, but not those behind its hull of competing phases."]}}